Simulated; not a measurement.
{"formula": "Ca2ZnGa", "space_group": "P4/mmm", "property": "plasma frequency and Fermi velocity", "method": {"name": "r²SCAN", "program": "The DFT code and BoltzTraP2 26.3.1", "known_error": "In our tests on 28 metals, its plasma frequencies missed the measured ones by 13% in the median and were mostly too high, most of all in the magnets Fe and FeSn, at 1.7 and 2.6 times the measured."}, "notes": ["BoltzTraP2 interpolated the bands from 3367 irreducible k-points. The sums over the Fermi surface are at 300 K, without spin–orbit coupling. The plasma frequency is Drude's, unscreened. All electrons are taken to have one mean free path λ, which isn't calculated. Correlations that make electrons heavier are left out."], "values": {"plasma_frequency_eV": 4.67, "rms_fermi_velocity_1e5_m_per_s": 6.61, "resistivity_times_mean_free_path_1e-16_ohm_m2": 16.2, "lowest_plasma_frequency_eV": 3.93, "highest_plasma_frequency_eV": 5.88, "resistivity_times_mean_free_path_along_best_axis_1e-16_ohm_m2": 11.5, "resistivity_times_mean_free_path_along_worst_axis_1e-16_ohm_m2": 20.3}, "structure": {"cell": {"a": 5.201, "c": 3.593}, "sites": [["Ca", "2e", 0, 0.5, 0.5], ["Zn", "1a", 0, 0, 0], ["Ga", "1c", 0.5, 0.5, 0]], "relaxed_in": "r²SCAN", "starting_structure": "a calculated one from the Alexandria database"}, "ground_state": {"method": "r²SCAN", "program": "dft", "energy_above_hull_meV_per_atom": 36, "magnetic_order": "none"}, "notes_on_the_results": {"notes": ["The plasma frequency is 3.93 eV in the ab plane and 5.88 along c, with a root mean square of 4.67. On their own k-mesh, these sums have 0.47 states per eV and atom at the Fermi level.", "The resistivity times λ is 20.3 × 10⁻¹⁶ Ω m² in the ab plane and 11.5 along c, with a harmonic mean of 16.2."]}, "run_times": {"this_property": ["r²SCAN single point with band energies, 7 runs (4 atoms, 448 k-points): from 7 s (bands at 90 k-points) to 12 s (bands at 320 k-points) on 4 vCPUs, summing to 63 s.", "r²SCAN single point with band energies, 2 runs (4 atoms, 448 k-points): 12 s (bands at 1,300 k-points) and 15 s (bands at 3,367 k-points) on 16 vCPUs (AMD EPYC).", "BoltzTraP2, band interpolation and Boltzmann transport, 4 runs (4 atoms, 4 bands): from 8 s (90 irreducible k-points) to 19 s (1,300 irreducible k-points) on 4 vCPUs (AMD EPYC), summing to 44 s.", "BoltzTraP2, band interpolation and Boltzmann transport (4 atoms, 4 bands, 3,367 irreducible k-points): 58 s on 32 vCPUs (Intel Xeon).", "Together these used 45 vCPU-minutes."]}}